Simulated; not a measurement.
{"property": "hyperfine couplings of a paramagnetic defect, as ESR and ENDOR would see them", "host": "bulk hexagonal BN", "formula": "BN", "defect": "N on a site of B next to an interstitial H", "symbol": "N_B–H_i", "charge": -2, "spin_S": "1/2", "method": "Every coupling is calculated by DFT, and not measured, in the plane-wave PAW program VASP 6.6.1 (a patched build), with the tensors as in Szász, Hornos, Marsman and Gali (Phys. Rev. B 88, 075202). Each is under its method's name: the screened hybrid HSE06; DD-PBE0, an unscreened hybrid with a share of 1/ε∞ = 0.262 of exact exchange (with ε∞ from r²SCAN in our DFT code); the meta-GGA r²SCAN; or the GGA PBEsol. With less exact exchange a trapped carrier tends to spread further. The cell has 168 sites, on the measured lattice (Wyckoff, Crystal Structures, volume 1, 1963), with the Γ point alone, a cutoff of 400 eV and the PAW files B, H and N. The starting structure and the spin came from an earlier search over sites, shapes and spins, in r²SCAN and HSE06 in our DFT code. HSE06 relaxed it at that spin, aiming at forces under 0.05 eV/Å. Each method was then made self-consistent at that one structure and spin, from HSE06's orbitals. The contact term includes VASP's perturbative term for the core's polarisation at B and N, which VASP finds with a GGA's potential in every method. The calculation is scalar-relativistic, with no spin–orbit coupling, and so has no g shift and no orbital term. It has no vibrations either. Nuclear spins, moments and abundances are from EasySpin's table, after Stone (IAEA INDC(NDS)-0658 and 0650).", "lab_check": "For nuclei other than transition-metal guests' own, the method passed its check against 73 measured couplings of 45 centres: HSE06's median error in a coupling's size was 7%, with 65 within 30%. DD-PBE0's was 7%, r²SCAN's 10% and PBEsol's 19%. HSE06's median error in 16 measured quadrupole couplings' sizes was 8%, and 58 of 71 centres had the point group of their source's model. Signs weren't checked, and many of the measured values were read from abstracts or from others' tables. Another 8 measured centres have no finished calculation.", "known_error": "In tests in HSE06 on a few centres, the largest coupling of the atom with the most spin changed by up to 7% in a cell twice as large (5 centres, in SiC, AlN, Si₃N₄ and HfO₂), by up to 3% with a higher cutoff and finer grids (9 centres), and by under 1% when relaxed further (10). In the first two of those tests, weaker couplings changed by up to 11% and 6%. All of those were at the Γ point. For five more centres in smaller cells of InGaZnO₄, In₂O₃ and ZnO, three of them at a mean-value point, the higher cutoff and finer grids changed none by over 4%. In narrower gaps the spin reaches further, and the errors are larger: for Se⁺ in Si, in PBEsol, 512 sites on a mesh changed the nearest Si's coupling by about 20%, and a weaker one by over a factor of two. Each PAW file was tested on a few small radicals or free ions, against all-electron X2C in PySCF in the same functional, with the coupling's operator by our own code. Each isotope below has VASP's error in a for the worst test with s-like spin, and for the worst with pure p or d spin, whose a comes from polarisation alone, where there was such a test. Those errors are percentages of the all-electron HSE06 value, and a positive one lies on the side away from zero. With p or d spin, much of r²SCAN's and PBEsol's difference from HSE06 in a is this error in the core's treatment, so b and the atoms' spins compare the functionals more fairly. The field gradients weren't tested in that way. Quadrupole couplings of B, Zn, Ga, Ge and In may be somewhat off. Searching 61 defects again, with three times the random moves, found a lower state at 7 of their 183 stable charges (4%).", "definitions": "Couplings are for H = S·A·I, with the state's whole spin S, and include the sign of the isotope's magnetic moment. The isotropic part a is the contact term. The axial part b is half of the dipolar principal value of largest size, so an axial tensor has a + 2b along its axis and a − b across it. At g = 2, 28.0 MHz splits a line by 1 mT. Vzz is the electric field gradient's principal value of largest size, and η is |Vxx − Vyy|/|Vzz|. In the methods other than HSE06, b and Vzz are from the principal values whose axes lie nearest to HSE06's. An atom's spin is the net spin, in electrons, of all the space that is nearer to it than to any other atom, so a vacancy's is shared among its neighbours. The parts by angular momentum are those within its PAW sphere, which misses much of a diffuse orbital and can take in some of a neighbour's. Places are in Å from the defect's middle. They and the axes are in the Cartesian frame of the primitive cell below. A small v is a vacancy.", "structure_in_HSE06": {"in_words": "One H lies between the sites, with 1 N at 1.05 Å. One N lies between the sites, with 1 N at 1.35 Å and 2 B at 1.50 to 1.56 Å. A 3-fold site of B is empty, 0.60 Å from the H and 2.21 Å from the N. Those two atoms are 2.74 Å apart. A host's atom between the sites, with an empty site beside it, has sometimes just swung aside, with its bonds whole.", "atoms_as_element_x_y_z_spin": ["H -0.92 0.04 -0.59 0.02", "N 1.28 -0.21 1.02 0.52", "N -1.75 -0.61 -0.55 0.01", "N 0.90 -0.68 -0.19 0.35", "B 2.13 0.20 -0.16 0.00", "N -0.40 1.66 -0.64 0.01", "B 0.95 -0.51 2.52 0.00", "B -2.94 0.15 -0.50 0.00"]}, "spin_on_all_atoms_by_element": {"HSE06": {"B": 0.05, "H": 0.02, "N": 0.94}, "DD-PBE0": {"B": 0.04, "H": 0.02, "N": 0.94}, "r²SCAN": {"B": 0.05, "H": 0.02, "N": 0.94}, "PBEsol": {"B": 0.07, "H": 0.02, "N": 0.9}}, "isotopes": {"¹⁴N": {"I": "1", "γ/2π_MHz/T": 3.078, "Q_barn": 0.02044, "natural_abundance_percent": 99.632, "tests_on_radicals": {"with s-like spin": {"all_electron_a_in_HSE06_MHz": 127, "VASP's_error_percent": {"HSE06": 2, "r²SCAN": 13, "PBEsol": 5}}, "with pure p spin": {"all_electron_a_in_HSE06_MHz": 26.2, "VASP's_error_percent": {"HSE06": 6, "r²SCAN": 67, "PBEsol": 22}}, "VASP's_error_in_b_in_HSE06_percent": 3}}, "¹H": {"I": "1/2", "γ/2π_MHz/T": 42.577, "natural_abundance_percent": 99.9885, "tests_on_radicals": {"with s-like spin": {"all_electron_a_in_HSE06_MHz": 1440, "VASP's_error_percent": {"HSE06": 0, "r²SCAN": 1, "PBEsol": 0}}}}, "¹¹B": {"I": "3/2", "γ/2π_MHz/T": 13.663, "Q_barn": 0.04059, "natural_abundance_percent": 80.1, "tests_on_radicals": {"with s-like spin": {"all_electron_a_in_HSE06_MHz": 375, "VASP's_error_percent": {"HSE06": 1, "r²SCAN": 2, "PBEsol": 4}}, "with pure p spin": {"all_electron_a_in_HSE06_MHz": -22.0, "VASP's_error_percent": {"HSE06": 99, "r²SCAN": -81, "PBEsol": 5}}, "VASP's_error_in_b_in_HSE06_percent": 2}}}, "about_the_shells": "No symmetry was imposed on the runs. The approximate point group has those of the crystal's operations that keep the nearby atoms within 0.07 Å (0.2 Å in a flexible network, if its bonds match), and the main spins and their couplings within 15%, in HSE06 or on a mesh if one was run. Spins and tensors are averaged over it, since the supercell and its k-point often have less symmetry than the defect. Where they split like nuclei by more than that, the group found is too low. A shell is the nuclei of one element that lie about as far from the defect's middle and whose principal values match within about 5% of the largest, by symmetry or by chance. Its values are their mean, and its place, neighbours and axis are those of one of them. Only the defect's own atoms, those with the most spin and the most strongly coupled are given, and none that lies nearly as close to the defect's image in the next cell. The values are for one frozen structure, whose spin can be gathered on fewer atoms than ESR finds. A real centre that hops or tunnels between like distortions shows their average, and one on another of the host's sites may differ.", "approximate_point_group": "C1", "shells": [{"nucleus": "¹⁴N", "count": 1, "role": "the defect's own and the one with the most spin in HSE06", "place_Å": "1.28 -0.21 1.02", "neighbours": "1 N at 1.35 Å and 2 B at 1.50 to 1.56 Å", "spin_on_each_atom": {"HSE06": 0.516, "DD-PBE0": 0.518, "r²SCAN": 0.504, "PBEsol": 0.462}, "spin_in_its_sphere_in_HSE06": {"s": 0.015, "p": 0.355}, "isotropic_a_MHz": {"HSE06": 25.6, "DD-PBE0": 25.8, "r²SCAN": 37.0, "PBEsol": 14.0}, "core's_part_of_a_in_HSE06_MHz": -28.6, "axial_b_MHz": {"HSE06": 28.8, "DD-PBE0": 29.0, "r²SCAN": 28.6, "PBEsol": 25.1}, "principal_values_in_HSE06_MHz": [83.3, -3.68, -2.76], "axis_of_b_in_HSE06": "0.73 -0.69 0.06", "quadrupole_coupling_eQVzz/h_MHz": {"HSE06": 3.7, "DD-PBE0": 3.7, "r²SCAN": 3.83, "PBEsol": 3.66}, "η_in_HSE06": 0.73}, {"nucleus": "¹H", "count": 1, "role": "the defect's own", "place_Å": "-0.92 0.04 -0.59", "from_the_nearest_atom_with_the_most_spin_Å": 2.74, "neighbours": "1 N at 1.05 Å", "spin_on_each_atom": {"HSE06": 0.019, "DD-PBE0": 0.019, "r²SCAN": 0.018, "PBEsol": 0.021}, "spin_in_its_sphere_in_HSE06": {"s": -0.001, "p": 0.001}, "isotropic_a_MHz": {"HSE06": -1.97, "DD-PBE0": -2.03, "r²SCAN": -1.24, "PBEsol": 0.26}, "axial_b_MHz": {"HSE06": 7.68, "DD-PBE0": 7.68, "r²SCAN": 7.59, "PBEsol": 7.31}, "principal_values_in_HSE06_MHz": [13.4, -10.3, -9.0], "axis_of_b_in_HSE06": "0.94 -0.25 0.23"}, {"nucleus": "¹⁴N", "count": 1, "place_Å": "0.90 -0.68 -0.19", "from_the_nearest_atom_with_the_most_spin_Å": 1.35, "neighbours": "1 N at 1.35 Å and 2 B at 1.44 to 1.51 Å", "spin_on_each_atom": {"HSE06": 0.345, "DD-PBE0": 0.345, "r²SCAN": 0.349, "PBEsol": 0.345}, "spin_in_its_sphere_in_HSE06": {"s": 0.019, "p": 0.248}, "isotropic_a_MHz": {"HSE06": 44.1, "DD-PBE0": 44.2, "r²SCAN": 51.5, "PBEsol": 38.5}, "core's_part_of_a_in_HSE06_MHz": -19.6, "axial_b_MHz": {"HSE06": 20.7, "DD-PBE0": 20.7, "r²SCAN": 21.0, "PBEsol": 20.0}, "principal_values_in_HSE06_MHz": [85.5, 23.6, 23.2], "axis_of_b_in_HSE06": "0.83 -0.52 0.20", "quadrupole_coupling_eQVzz/h_MHz": {"HSE06": 3.57, "DD-PBE0": 3.58, "r²SCAN": 3.67, "PBEsol": 3.38}, "η_in_HSE06": 0.22}, {"nucleus": "¹¹B", "count": 1, "place_Å": "0.84 -2.10 -0.39", "from_the_nearest_atom_with_the_most_spin_Å": 2.39, "neighbours": "3 N at 1.43 to 1.44 Å", "spin_on_each_atom": {"HSE06": 0.023, "DD-PBE0": 0.023, "r²SCAN": 0.023, "PBEsol": 0.025}, "spin_in_its_sphere_in_HSE06": {"s": 0.006, "p": 0.014}, "isotropic_a_MHz": {"HSE06": 29.5, "DD-PBE0": 29.5, "r²SCAN": 28.8, "PBEsol": 28.7}, "core's_part_of_a_in_HSE06_MHz": -1.65, "axial_b_MHz": {"HSE06": 5.59, "DD-PBE0": 5.6, "r²SCAN": 5.66, "PBEsol": 5.36}, "principal_values_in_HSE06_MHz": [40.6, 24.1, 23.6], "axis_of_b_in_HSE06": "0.24 0.95 0.21", "quadrupole_coupling_eQVzz/h_MHz": {"HSE06": 4.08, "DD-PBE0": 4.11, "r²SCAN": 4.1, "PBEsol": 3.77}, "η_in_HSE06": 0.13}, {"nucleus": "¹¹B", "count": 1, "place_Å": "2.13 0.20 -0.16", "from_the_nearest_atom_with_the_most_spin_Å": 1.5, "neighbours": "4 N at 1.48 to 1.51 Å", "spin_on_each_atom": {"HSE06": -0.001, "DD-PBE0": -0.001, "r²SCAN": -0.003, "PBEsol": 0.003}, "spin_in_its_sphere_in_HSE06": {"s": -0.003, "p": -0.006}, "isotropic_a_MHz": {"HSE06": -12.8, "DD-PBE0": -12.9, "r²SCAN": -14.6, "PBEsol": -10.4}, "core's_part_of_a_in_HSE06_MHz": 0.69, "axial_b_MHz": {"HSE06": 2.28, "DD-PBE0": 2.29, "r²SCAN": 2.25, "PBEsol": 2.13}, "principal_values_in_HSE06_MHz": [-16.4, -13.8, -8.25], "axis_of_b_in_HSE06": "0.73 0.45 -0.51", "quadrupole_coupling_eQVzz/h_MHz": {"HSE06": -1.06, "DD-PBE0": -1.07, "r²SCAN": -1.06, "PBEsol": -0.97}, "η_in_HSE06": 0.42}, {"nucleus": "¹¹B", "count": 1, "place_Å": "0.95 -0.51 2.52", "from_the_nearest_atom_with_the_most_spin_Å": 1.56, "neighbours": "4 N at 1.53 to 1.56 Å", "spin_on_each_atom": {"HSE06": 0.0, "DD-PBE0": 0.0, "r²SCAN": -0.002, "PBEsol": 0.004}, "spin_in_its_sphere_in_HSE06": {"s": -0.003, "p": -0.011}, "isotropic_a_MHz": {"HSE06": -12.7, "DD-PBE0": -12.8, "r²SCAN": -14.8, "PBEsol": -9.13}, "core's_part_of_a_in_HSE06_MHz": 1.67, "axial_b_MHz": {"HSE06": 1.99, "DD-PBE0": 1.99, "r²SCAN": 1.83, "PBEsol": 1.9}, "principal_values_in_HSE06_MHz": [-15.2, -14.2, -8.71], "axis_of_b_in_HSE06": "-0.24 -0.21 0.95", "quadrupole_coupling_eQVzz/h_MHz": {"HSE06": 0.74, "DD-PBE0": 0.74, "r²SCAN": 0.74, "PBEsol": 0.68}, "η_in_HSE06": 0.1}, {"nucleus": "¹⁴N", "count": 1, "place_Å": "-0.36 0.18 2.85", "from_the_nearest_atom_with_the_most_spin_Å": 2.49, "neighbours": "3 B at 1.42 to 1.53 Å", "spin_on_each_atom": {"HSE06": 0.017, "DD-PBE0": 0.017, "r²SCAN": 0.019, "PBEsol": 0.019}, "spin_in_its_sphere_in_HSE06": {"s": 0.002, "p": 0.011}, "isotropic_a_MHz": {"HSE06": 7.04, "DD-PBE0": 7.05, "r²SCAN": 7.55, "PBEsol": 7.11}, "core's_part_of_a_in_HSE06_MHz": -0.76, "axial_b_MHz": {"HSE06": 1.1, "DD-PBE0": 1.1, "r²SCAN": 1.17, "PBEsol": 1.11}, "principal_values_in_HSE06_MHz": [9.23, 5.96, 5.92], "axis_of_b_in_HSE06": "-0.67 0.17 0.72", "quadrupole_coupling_eQVzz/h_MHz": {"HSE06": -0.56, "DD-PBE0": -0.57, "r²SCAN": -0.53, "PBEsol": -0.43}, "η_in_HSE06": 0.2}, {"nucleus": "¹⁴N", "count": 1, "place_Å": "2.11 -2.76 -0.44", "from_the_nearest_atom_with_the_most_spin_Å": 3.06, "neighbours": "3 B at 1.43 to 1.47 Å", "spin_on_each_atom": {"HSE06": 0.011, "DD-PBE0": 0.011, "r²SCAN": 0.012, "PBEsol": 0.013}, "spin_in_its_sphere_in_HSE06": {"s": 0.002, "p": 0.007}, "isotropic_a_MHz": {"HSE06": 5.09, "DD-PBE0": 5.07, "r²SCAN": 5.61, "PBEsol": 5.2}, "core's_part_of_a_in_HSE06_MHz": -0.5, "axial_b_MHz": {"HSE06": 0.84, "DD-PBE0": 0.84, "r²SCAN": 0.9, "PBEsol": 0.92}, "principal_values_in_HSE06_MHz": [6.77, 4.34, 4.16], "axis_of_b_in_HSE06": "-0.63 0.77 0.12", "quadrupole_coupling_eQVzz/h_MHz": {"HSE06": 0.25, "DD-PBE0": 0.26, "r²SCAN": 0.22, "PBEsol": 0.11}, "η_in_HSE06": 0.94}], "agreement_between_methods": {"about": "Each is against HSE06. The overlap is 1 − Σ|s − s′|/Σ(|s| + |s′|) over all atoms, and is 1 where their spins are the same. The counts and the mean are over the shells above that have a principal value of 5 MHz or more in HSE06, and the mean is of the changes' sizes, in the principal value whose axis lies nearest to that of HSE06's largest. DD-PBE0 has nearly HSE06's share of exact exchange in this host, so their agreement is little test.", "DD-PBE0": {"overlap_of_the_atoms'_spins": 1.0, "shells_with_the_same_sign_of_a": "8 of 8", "same_strongest_shell": true, "mean_change_in_the_largest_principal_value_percent": 0}, "r²SCAN": {"overlap_of_the_atoms'_spins": 0.98, "shells_with_the_same_sign_of_a": "8 of 8", "same_strongest_shell": false, "mean_change_in_the_largest_principal_value_percent": 8}, "PBEsol": {"overlap_of_the_atoms'_spins": 0.94, "shells_with_the_same_sign_of_a": "7 of 8", "same_strongest_shell": true, "mean_change_in_the_largest_principal_value_percent": 11}}, "host_crystal": {"space_group": "P6_3/mmc", "primitive_cell_Å": ["2.5040 0.0000 0.0000", "-1.2520 2.1685 0.0000", "0.0000 0.0000 6.6610"], "supercell_matrix": [[-2, 3, -1], [-2, 3, 1], [5, 3, -1]], "nearest_image_Å": 12.8}, "run_times": ["a rough start in PBEsol or PBEsol+U, an HSE06 relaxation, and the couplings in HSE06 and then in the three other methods, in VASP (169 atoms): 3,020 s on 16 vCPUs (AMD EPYC)."]}